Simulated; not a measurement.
{"formula": "Cs2PaCl6", "space_group": "Fm-3m", "property": "electric field gradients and quadrupole couplings", "method": {"name": "r²SCAN+rVV10", "program": "dft", "known_error": "In our tests on 74 crystals, none a known magnet or with a U, 83 quadrupole couplings lay typically 10% from the measured ones, but small ones can be far off, and in four salts with nearly degenerate d orbitals Fe's Mössbauer splittings were mostly 1.6 to 3 times too large."}, "notes": ["The gradients are for atoms at rest. Vzz is the tensor's principal value of largest size. A coupling is the size of eQVzz/h, for the isotope's tabulated quadrupole moment Q (Stone, IAEA, INDC(NDS)-0833, 2021).", "Spin–orbit coupling is left out, which can move the gradients at and beside Pa. In our tests it moved some heavy elements' by next to nothing, and Bi's in Bi₂Se₃ by over half.", "The gradients are those of the magnetic state, whose order, uneven filling of the orbitals or slight distortion can give a site a gradient or an asymmetry that the structure's symmetry forbids. Where it makes a site's atoms differ, the largest is given. An NQR line leaves out the hyperfine field of that order, which would split it.", "The remaining notes are on the crystal's structure and ground state.", "Few compounds of Pa have been made, so a missing competing phase is likelier than usual.", "A partly filled 5f shell has several states in r²SCAN, and a calculation can end in one that is up to 0.1 eV per atom above the lowest, with another gap and another ranking of the magnetic orders.", "r²SCAN puts the filled 5f levels of protactinium too high and the empty ones too low, so the real gap may be much wider than r²SCAN's, as it was by 1.5 to 2 eV in our tests of three dioxides.", "With spin–orbit coupling a gap in r²SCAN+rVV10 is usually too narrow, so it needn't be nearer the real one than the gap without.", "r²SCAN+rVV10 can choose the wrong magnetic order, or give one to a crystal that really has none."], "caution": "The crystal's structure or ground state is in some doubt; see the notes after the results.", "values": {"sites": {"Cs": {"Vzz_1e21_V_per_m2": 0.0}, "Pa": {"Vzz_1e21_V_per_m2": 0.0}, "Cl": {"Vzz_1e21_V_per_m2": 0.9, "asymmetry": 0.0, "Vzz_axis": "along ⟨100⟩ (towards a neighbouring Pa)", "isotope": "35Cl", "quadrupole_coupling_size_MHz": 1.77, "highest_NQR_line_MHz": 0.886}}}, "structure": {"cell": {"a": 10.554}, "sites": [["Cs", "8c", 0.25, 0.25, 0.25], ["Pa", "4a", 0, 0, 0], ["Cl", "24e", 0.2502, 0, 0]], "relaxed_in": "r²SCAN+rVV10", "starting_structure": "a calculated one from the Alexandria database"}, "ground_state": {"method": "r²SCAN+rVV10", "program": "dft", "energy_above_hull_meV_per_atom": 11, "magnetic_order": "ferromagnetic", "kind_of_order_is_decided_in_this_method": false}, "notes_on_the_results": {"notes": ["Among the atoms of Cl, Vzz lies along 3 different directions.", "By Löwdin's projections, Cl's p orbital along the axis of Vzz holds 1.75 electrons, and the two across it 1.80 each on average. These counts move charge from anions to cations, so they compare only between sites with like neighbours, and to about 0.03 electron. In our tests an imbalance of under 0.2 electron followed the gradient poorly.", "The remaining notes are on the crystal's structure and ground state.", "The crystal lies 11 meV per atom above another structure of this formula, one built by analogy with a form of Cs₂UCl₆, in space group P-3m1.", "The ground state's moments on protactinium are the spins alone, without the orbital moments that spin–orbit coupling brings. The real moments on protactinium, and their order, may be quite different, or they may vanish.", "The magnetic order is undecided, since the lowest states are too close to rank with confidence. The spins lie 7.5 Å or more apart and hardly couple, so they would be paramagnetic at all but the lowest temperatures.", "The gap depends on the order: in r²SCAN+rVV10 and on the same k-points, another state, with opposed spins and no net moment, has a gap that is 0.05 eV wider."]}, "run_times": {"this_property": ["r²SCAN+rVV10 single point with electric field gradients (9 atoms, 128 k-points, spin-polarised): 22 s on 4 vCPUs (Intel Xeon).", "r²SCAN+rVV10 single point (9 atoms, 128 k-points, spin-polarised): 41 s on 4 vCPUs (AMD EPYC).", "Together these used 4.2 vCPU-minutes."]}}